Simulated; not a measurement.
{"formula": "MgNiO3", "space_group": "R-3", "property": "surface energy and band edges", "of": {"face": "(1 0 -1 4)", "termination": "O, with 2 O at 0.66 Å beneath it as cut"}, "method": {"name": "r²SCAN+U (U = 2.4 eV on Ni) on a slab, with HSE06 for the band edges that are marked so", "program": "dft", "known_error": "In our tests on ten faces, ionisation energies were on average 0.4 eV off in HSE06 and 0.8 in r²SCAN, and up to 1.1 and 1.7 too low (MgO), and seven faces' affinities 0.3 and 0.4 eV off on average, and up to 0.9 and 1.2; the surface energy is untested. No slab in those tests had a U."}, "notes": ["The slab has no spin, so any moment that Ni would take up at the face is left out.", "The band edges are the crystal's own, and leave out the face's states in the gap.", "The cut breaks 17.0 Mg–O (1.99 to 2.16 Å) and 5.7 Ni–O (1.86 Å) bonds per nm², for the two new faces together.", "With a U, the d or f electrons at a face may have several states, and no other was sought.", "The slab is bare and stoichiometric. A learned potential (PET-OMat) chose its cut and starting positions, from which r²SCAN+U relaxed it, with its middle held. A reconstruction may have been missed.", "The remaining notes are on the crystal's structure and ground state.", "In a compound of low-spin Fe, Co or Ni without moments, the gap in r²SCAN+U can be too wide as well as too narrow."], "caution": "Some of these results are doubtful; see the notes after them.", "structure": {"cell": {"a": 4.879, "c": 13.52}, "sites": [["Mg", "6c", 0, 0, 0.1393], ["Ni", "6c", 0, 0, 0.3396], ["O", "18f", 0.0182, 0.3778, 0.923]], "relaxed_in": "r²SCAN+U (U = 2.4 eV on Ni)", "starting_structure": "a guess, made by putting other elements into another crystal's structure, and relaxing or resizing it with learned potentials", "slab": {"atoms": 60, "thickness_A": 15.8, "surface_cell": {"a": 4.88, "b": 7.21, "gamma": 90.0}}}, "values": {"surface_energy_J_per_m2": 1.62, "ionisation_energy_eV": 7.6, "electron_affinity_eV": 5.7, "ionisation_energy_hse06_eV": 8.52, "electron_affinity_hse06_eV": 5.4, "gap_at_face_eV": 0.74, "filled_surface_states_above_valence_top_eV": 0.83, "empty_surface_states_below_conduction_bottom_eV": 0.33, "tensile_surface_stress_averaged_over_directions_N_per_m": 2.1, "outer_atoms_move_out_from_slab_middle_A": {"O": -0.07}}, "ground_state": {"method": "r²SCAN+U", "program": "dft", "energy_above_hull_meV_per_atom": 78, "magnetic_order": "none"}, "notes_on_the_results": {"notes": ["The band edges in HSE06 rest on its gap for the crystal, of 3.12 eV. If this gap lies between the filled and the empty d levels of Ni, HSE06 may overstate it, since in pyrite it sets such levels over 1 eV farther apart than GW does (Zhang and Jiang, 2021, Front. Chem. 9, 747972).", "Another cut of this face, which the learned potential puts about as low or lower, wasn't calculated to the end or failed a check."]}, "run_times": {"this_property": ["The learned potential PET-OMat, first guess at the structure, which DFT may not use (10 atoms): 8 s on 4 vCPUs (Intel Xeon).", "The learned potential PET-OMat, screening and relaxations of candidate slabs, 3 runs (at most 128 atoms): from 51 s (1 face) to 5.1 min (14 faces) on 16 vCPUs, summing to 7.0 min.", "r²SCAN+U relaxation in a fixed cell, 6 runs (cell with vacuum): from 9 s (30 atoms, 16 k-points, 6 steps) to 32 s (60 atoms, 20 k-points, 4 steps) on 16 vCPUs (AMD EPYC), summing to 2.0 min.", "r²SCAN+U single point, 7 runs: from 8 s (30 atoms, 9 k-points, cell with vacuum) to 15 s (10 atoms, 312 k-points) on 4 vCPUs (AMD EPYC), summing to 79 s.", "r²SCAN+U single point, 9 runs: from 10 s (30 atoms, 20 k-points, cell with vacuum) to 3.8 min (60 atoms, 96 k-points, cell with vacuum) on 16 vCPUs (AMD EPYC), summing to 7.0 min.", "r²SCAN+U single point with band energies, 3 runs (cell with vacuum): from 25 s (50 atoms, 25 k-points, bands at 14 k-points) to 61 s (60 atoms, 24 k-points, bands at 29 k-points) on 16 vCPUs (AMD EPYC), summing to 2.4 min.", "r²SCAN+U single point with band energies, 2 runs (10 atoms, bands at 1 k-point): 6 s (100 k-points) and 6 s (98 k-points) on 4 vCPUs (AMD EPYC).", "HSE06 single point with band energies (10 atoms, 100 k-points, bands at 3 k-points): 41 s on 16 vCPUs (AMD EPYC).", "HSE06 single point, 3 runs (cell with vacuum): from 89 s (30 atoms, 9 k-points) to 18 min (40 atoms, 12 k-points) on 16 vCPUs (AMD EPYC), summing to 23 min.", "Together these used 11 vCPU-hours.", "These runs were for 4 cuts of its faces together."]}}